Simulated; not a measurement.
{"formula": "V4O7", "space_group": "P-1", "property": "relaxed structure and ground state", "method": {"name": "optB88-vdW", "program": "VASP 6.6.1", "in_general": "The crystal is relaxed with density functional theory in VASP, a plane-wave PAW code, using optB88-vdW, a nonlocal van der Waals functional, with spin. DFT starts from a learned potential's guess (PET-MAD or PET-OMat) where that lies near the starting structure, and from the starting structure too where the guess goes far. A few collinear magnetic orders are tried wherever a moment survives, and the relaxation keeps the starting symmetry unless such an order lowers it. All this is at 0 K, for perfectly ordered crystals, without zero-point energy, spin–orbit coupling or a Hubbard U. VASP gives the energies, forces and stresses, and our own optimiser moves the atoms and the cell, with the stress corrected for the finite cutoff.", "caveats": ["This functional's exchange is a GGA's, which makes a magnetic insulator's gap far too narrow, or closes it. In our test rev-vdW-DF2 gave NiCl₂ 1.0 eV, where HSE06 gave 4.2.", "The ground state's runs didn't search the filling of the open d or f shell, so a state of lower energy, perhaps with a gap, may have been missed."]}, "notes": ["This functional's exchange is a GGA's, which makes a magnetic insulator's gap far too narrow, or closes it. In our test rev-vdW-DF2 gave NiCl₂ 1.0 eV, where HSE06 gave 4.2."], "structure": {"cell": {"a": 5.53, "b": 6.786, "c": 7.023, "alpha": 64.43, "beta": 70.68, "gamma": 75.24}, "sites": [["V", "2i", 0.1819, 0.1034, 0.2584], ["V", "2i", 0.1872, 0.0936, 0.7611], ["V", "2i", 0.281, 0.6294, 0.5848], ["V", "2i", 0.2897, 0.6285, 0.0823], ["O", "2i", 0.0273, 0.1721, 0.019], ["O", "2i", 0.0843, 0.3898, 0.2575], ["O", "2i", 0.1703, 0.7752, 0.298], ["O", "2i", 0.2063, 0.947, 0.5649], ["O", "2i", 0.3541, 0.334, 0.5907], ["O", "2i", 0.3994, 0.5323, 0.8401], ["O", "2i", 0.4713, 0.8975, 0.8624]], "relaxed_in": "optB88-vdW", "starting_structure": "a measured one from the Crystallography Open Database", "before_relaxation": {"space_group": "P-1", "cell": {"a": 5.514, "b": 6.797, "c": 7.004, "alpha": 63.97, "beta": 70.7, "gamma": 75.46}, "sites": [["V", "2i", 0.1816, 0.0997, 0.2593], ["V", "2i", 0.1856, 0.104, 0.7573], ["V", "2i", 0.2655, 0.6385, 0.5852], ["V", "2i", 0.296, 0.6242, 0.0789], ["O", "2i", 0.0247, 0.1714, 0.0194], ["O", "2i", 0.092, 0.4056, 0.254], ["O", "2i", 0.1695, 0.7746, 0.2974], ["O", "2i", 0.2045, 0.95, 0.5675], ["O", "2i", 0.3571, 0.328, 0.5918], ["O", "2i", 0.3945, 0.5276, 0.8405], ["O", "2i", 0.4582, 0.8896, 0.8714]]}}, "values": {"volume_Å3_per_atom": 10.11, "density_g_per_cm3": 4.72, "formation_energy_eV_per_atom": -2.619, "band_gap_eV": 0.0, "magnetic_order": "ferromagnetic", "net_spin_moment_μB_per_formula_unit": 6.0, "largest_atomic_spin_moment_μB": 1.25}, "measured": ["Measured at an unlisted temperature: a = 5.514 Å, b = 6.797 Å, c = 7.004 Å, α = 63.97°, β = 70.70° and γ = 75.46° (Marezio et al., Journal of Solid State Chemistry 6, 419, 1973; COD 1528718). The relaxed volume is 0.7% larger. In the measured cell, the relaxed fractional coordinates put every atom within 0.12 Å of its measured place."], "notes_on_the_results": {"notes": ["Relaxed V₄O₇: space group P-1, 22 atoms in the primitive cell, 10.11 Å³ per atom, 4.72 g/cm³", "Neighbours: V1, V2, V3 and V4 have 6 O at 1.82 to 2.14 Å [VO₆ octahedron, uneven bonds, angles 77 to 106°]. O1 and O4 have 4 V at 1.96 to 2.13 Å. O2, O5, O6 and O7 have 3 V at 1.82 to 2.05 Å. O3 has 4 V (1 at 2.01, 2 at 2.05 and 1 at 2.14 Å). The shortest V–V distance is 2.77 Å.", "Formation energy: −2.619 eV per atom, from bcc V (space group Im-3m) and O₂ molecules.", "Magnetism: ferromagnetic, with a net moment of 6.00 μB per formula unit (μ₀M = 0.629 T). The moments within atomic spheres, whose radii are about 0.4 of each atom's shortest bond and so grow with it, are V1 1.08, V2 1.10, V3 1.25, V4 1.20, O2 −0.07, O5 −0.07, O6 −0.07, O7 −0.07 μB.", "This is the lowest state found from 27 collinear starts. On the structure relaxed from parallel spins, rougher runs with fewer k-points give the states these energies in meV per V, by the share of pairs that are opposed: parallel, 0; none of V4–V4 at 2.77 Å, all of V3–V3 at 2.85 Å, none of V1–V3 at 2.92 Å, none of V1–V2 at 3.38 Å, none of V2–V3 at 3.42 Å and all at 3.50 Å, +27; none of V4–V4 at 2.77 Å, all of V3–V3 at 2.85 Å, none of V1–V3 at 2.92 Å, none of V1–V2 at 3.38 Å, all of V2–V3 at 3.42 Å and none at 3.50 Å, +34; all of V4–V4 at 2.77 Å, none of V3–V3 at 2.85 Å, none of V1–V3 at 2.92 Å, none of V1–V2 at 3.38 Å, none of V2–V3 at 3.42 Å and none at 3.50 Å, +44. With each relaxed and with the full k-points, the best other state of short period (none of V4–V4 at 2.77 Å, none of V3–V3 at 2.85 Å, half of V1–V3 at 2.92 Å, none of V1–V2 at 3.38 Å, half of V2–V3 at 3.42 Å and half at 3.50 Å) lies 37 meV per V higher. An order that turns over less often, as with two layers up and two down, or unevenly, as with one spin in four, lies closer to parallel spins, at +18.1 meV per V with the full k-points, but isn't counted as the best other state. At least one more order whose period is longer than the shortest in its direction lies closer too, and isn't counted either. The list leaves out further states, from +42 up.", "Band gap (optB88-vdW): none, so it is a metal. The density of states at the Fermi level, averaged over about 0.1 eV, is 0.49 per eV per atom. Its spin polarisation is 100%, in favour of the majority spin. It is a half-metal: the minority spin has a gap of 2.93 eV, with the Fermi level 2.70 eV above the gap's lower edge."]}, "run_times": {"this_calculation": ["The learned potential PET-OMat, first guess at the structure, which DFT may not use (22 atoms): 8 s on 4 vCPUs (Intel Xeon).", "VASP, optB88-vdW single point, 35 runs: from 2.1 min (22 atoms, 64 k-points, light settings) to 1.9 h (44 atoms, 120 k-points, spin-polarised) on 32 vCPUs, summing to 11 h.", "The learned potential PET-OMat, finite-difference Hessian to precondition DFT's relaxation, 6 runs: from 15 s (22 atoms) to 31 s (44 atoms) on 4 vCPUs, summing to 2.3 min.", "VASP, optB88-vdW relaxation, 6 runs (spin-polarised): from 64 min (22 atoms, 100 k-points, 12 steps) to 4.2 h (44 atoms, 48 k-points, 10 steps) on 32 vCPUs, summing to 17 h.", "VASP, optB88-vdW single point with band energies (22 atoms, 240 k-points, bands at 362 k-points, spin-polarised): 73 min on 32 vCPUs (AMD EPYC).", "Together these used 920 vCPU-hours."]}}